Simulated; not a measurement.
{"formula": "Sc2HfAl3", "space_group": "Imma", "property": "orbital make-up of the electronic states", "method": {"name": "r²SCAN, with Löwdin's projections of the states", "program": "our DFT code", "known_error": "In our tests on 61 crystals, our DFT code and VASP agreed within 0.05 eV on a centre and 1 point on a share nine times in ten, but another choice of orbitals often changes a share by 10 to 60% of itself, and typically moves a centre by 0.1 eV, or by 0.3 for an early metal's d and 0.7 for a metal's p."}, "notes": ["Our DFT code projects the states on free atoms' orbitals, made orthogonal by Löwdin's method, and our own script averages over energy, so counts and shares are approximate.", "A shell's centre is the mean energy of the middle 80% of its filled states, over all its element's atoms, and its marks are the means around their 10% and 90% points. Its count includes its share of the bonds, so a formally empty shell has one too.", "Energies are from the Fermi level, and states are counted down to −17 eV. A shell may have gaps between its marks, so its centre is a mean and needn't be a level. Weight in a distant band can pull a mark far out, and the centre too.", "Densities of states are of both spins, and are converged to about 5%, except beside narrow peaks and in dips. Those at the Fermi level are averaged over about 0.1 eV, so beside a steep edge they take in its tail.", "The rest of the states lies in shells that aren't named, such as most elements' outer s, or in no orbital, as between the atoms. Most metals' empty p shells aren't projected on, so their neighbours' counts and shares take in part of that weight.", "The d shell of Sc is wide enough to take in part of the neighbours' states, so its weight in the filled states and at the Fermi level can be too high.", "These states are calculated without spin–orbit coupling, which would split Hf 5d."], "caution": "The crystal's structure or ground state is in some doubt; see the notes after the results.", "values": {"filled_shells": {"Sc 3d": {"electrons_per_atom": 1.9, "centre_eV": -1.65, "lower_mark_eV": -4.5, "upper_mark_eV": -0.2}, "Hf 5d": {"electrons_per_atom": 3.2, "centre_eV": -1.97, "lower_mark_eV": -5.0, "upper_mark_eV": -0.3}, "Al 3p": {"electrons_per_atom": 2.4, "centre_eV": -2.71, "lower_mark_eV": -6.1, "upper_mark_eV": -0.8}}, "states_at_the_fermi_level_per_eV_per_atom": 0.66, "mean_states_per_eV_per_atom_in_ranges_from_the_fermi_level": {"−1.5 to 0 eV": 0.61, "−0.3 to 0 eV": 0.59, "0 to 0.3 eV": 0.72, "0 to 1.5 eV": 0.66}, "shares_at_the_fermi_level_percent": {"Sc 3d": 49, "Hf 5d": 24, "Al 3p": 19, "the rest": 8}, "states_at_the_fermi_level_per_eV_per_atom_of_its_element": {"Sc 3d": 0.97, "Hf 5d": 0.96, "Al 3p": 0.25}}, "structure": {"cell": {"a": 4.272, "b": 8.349, "c": 12.806}, "sites": [["Sc", "4e", 0, 0.25, 0.1668], ["Sc", "4e", 0, 0.25, 0.4988], ["Hf", "4e", 0, 0.25, 0.8337], ["Al", "4a", 0, 0, 0], ["Al", "8h", 0, 0.0042, 0.6678]], "relaxed_in": "r²SCAN", "starting_structure": "a calculated one from the Alexandria database"}, "ground_state": {"method": "r²SCAN", "program": "our DFT code", "energy_above_hull_meV_per_atom": 46, "magnetic_order": "ferromagnetic", "kind_of_order_is_decided_in_this_method": false}, "notes_on_the_results": {"notes": ["Within 1.5 eV of the Fermi level the density of states, per eV and atom and averaged over about 0.1 eV, is highest (0.85) at −1.45 eV. Within 1.5 eV of the Fermi level it is lowest (0.51) at −0.65 eV.", "The remaining notes are on the crystal's structure and ground state.", "The magnetic order is undecided, since the lowest states are too close to rank with confidence. DFT often gives a metal weak moments that the real one lacks, so this one's may not be real."]}, "run_times": {"this_property": ["Our DFT code, r²SCAN single point with density of states (12 atoms, 9×9×9 k-mesh, 17×17×17 k-mesh for the density of states, spin-polarised): 2.6 min on 16 vCPUs (AMD EPYC)."]}}